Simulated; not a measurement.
{"formula": "CeTh2N4", "space_group": "Pbam", "property": "band gap", "method": {"name": "HSE06, without phonons or spin–orbit coupling, but for the values that name the coupling", "program": "dft", "known_error": "In our three tests on gaps that end in an empty f level, HSE06 without spin–orbit coupling lay 0 to 1.1 eV above the measured optical gap."}, "notes": ["HSE06's band edges were sought on its k-mesh, at points where the ground state's bands lie at or near their edges, and where its own levels pointed to a narrower gap. So a place that symmetry doesn't fix is usually taken from those bands, and is only rough.", "The change that spin–orbit coupling makes to the gap is from HSE06 made self-consistent with it.", "Coordinates of k are in the reciprocal axes of the conventional cell."], "values": {"band_gap_eV": 1.88, "gap_type": "indirect", "valence_top_at": "near k = (0.01, 0.39, 0.5)", "conduction_bottom_at": "Γ", "least_direct_gap_eV": 2.51, "least_direct_gap_at": "Γ", "band_gap_with_spin_orbit_eV": 1.72, "least_direct_gap_with_spin_orbit_eV": 2.47}, "structure": {"cell": {"a": 6.051, "b": 10.517, "c": 3.622}, "sites": [["Ce", "2a", 0, 0, 0], ["Th", "4h", 0.0515, 0.3291, 0.5], ["N", "4g", 0.1751, 0.7956, 0], ["N", "4h", 0.2447, 0.529, 0.5]], "relaxed_in": "r²SCAN", "starting_structure": "a calculated one from the Alexandria database"}, "ground_state": {"method": "r²SCAN", "program": "dft", "energy_above_hull_meV_per_atom": 14, "band_gap_eV": 1.31, "band_gap_with_spin_orbit_eV": 1.18, "magnetic_order": "none"}, "run_times": {"this_property": ["HSE06 single point with band energies, 2 runs (14 atoms): 49 s (20 k-points, bands at 2 k-points) and 4.9 min (72 k-points, bands at 9 k-points) on 16 vCPUs (Intel Xeon).", "HSE06+SOC single point with band energies (14 atoms, 20 k-points, bands at 2 k-points): 10 min on 16 vCPUs (Intel Xeon).", "Together these used 4.2 vCPU-hours."]}}